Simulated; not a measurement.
{"formula": "Ca2FeWO6", "space_group": "P-1", "property": "magnetic ground state among collinear orders", "method": {"name": "r²SCAN+U (U = 2.5 eV on Fe and 3 eV on W)", "program": "dft", "known_error": "On oxides and halides with a U in our tests, it told rightly whether a magnet has a net moment or is an antiferromagnet in 158 of 184, missed measured ordered moments by 0.3 μB on average, and gave an order to 10 of 11 that really have none. Its competing phases and elements may have used any of our builds. Put on one zero, their energies agreed within 0.13 meV per atom in nine of ten, but about one magnetic run in fifty ended in another state."}, "notes": ["The moments are spins alone, and a site's is that within a sphere whose radius is about 0.4 of its atom's shortest bond.", "A label such as O3 counts that element's sites, in the structure's order.", "The values with spin–orbit coupling rest on a further run, with no atom moved and the spins started along c. All the others leave it out.", "In our tests on oxides, the gap in r²SCAN with a U missed measured ones by 0.5 eV on average, and was about as often too wide as too narrow."], "caution": "Some of these results are doubtful; see the notes after them.", "values": {"magnetic_order": "antiferromagnetic", "kind_of_order_is_decided_in_this_method": true, "net_moment_μB_per_formula_unit": 0.0, "site_moments_μB": {"Fe": [3.43, -3.43], "O3": [0.03, -0.03]}, "with_spin_orbit": {"sizes_of_spin_moments_μB": {"Fe": 3.42}}, "without_it_on_the_same_k_points": {"sizes_of_spin_moments_μB": {"Fe": 3.43}}, "list_of_orders": [{"order": "the ground state's order (spins opposed in all of the Fe–Fe pairs at 5.45 Å, none at 5.49 Å, all at 5.53 Å and 1/3 at 5.56 Å)", "energy_meV_per_magnetic_atom": -7.7}, {"order": "spins opposed in none of the Fe–Fe pairs at 5.45 Å, none at 5.49 Å, all at 5.53 Å and 2/3 at 5.56 Å", "energy_meV_per_magnetic_atom": -7.2}, {"order": "spins opposed in none of the Fe–Fe pairs at 5.45 Å, all at 5.49 Å, none at 5.53 Å and 2/3 at 5.56 Å", "energy_meV_per_magnetic_atom": -7.2}, {"order": "spins opposed in all of the Fe–Fe pairs at 5.45 Å, all at 5.49 Å, none at 5.53 Å and 1/3 at 5.56 Å", "energy_meV_per_magnetic_atom": -6.9}, {"order": "parallel spins", "energy_meV_per_magnetic_atom": 0}]}, "structure": {"cell": {"a": 5.491, "b": 5.453, "c": 5.533, "alpha": 119.15, "beta": 91.33, "gamma": 118.81}, "sites": [["Ca", "2i", 0.2521, 0.5001, 0.7314], ["Fe", "1a", 0, 0, 0], ["W", "1f", 0.5, 0, 0.5], ["O", "2i", 0.1971, 0.8873, 0.6701], ["O", "2i", 0.2727, 0.5373, 0.1648], ["O", "2i", 0.3178, 0.1176, 0.3125]], "relaxed_in": "r²SCAN+U (U = 2.5 eV on Fe and 3 eV on W)", "starting_structure": "a calculated one from the Alexandria database"}, "ground_state": {"method": "r²SCAN+U", "program": "dft", "energy_above_hull_meV_per_atom": 25}, "notes_on_the_results": {"notes": ["By their coarse meshes of k-points, the list's energies can be several meV off.", "The crystal lies 25 meV per atom above another structure of this formula, one from the Materials Project in space group P2_1/c.", "The lowest calculated mixture of competing phases rests on the fitted energy of Fe, with which that metal's compounds are usually off by 0.1 eV for each of its atoms, and seldom by over 0.3. Alloys and other metal-rich compounds of Fe are left out in r²SCAN+U, and one of them might lower the mixture.", "Spins are opposed in all of the Fe–Fe pairs at 5.45 Å and in none at 5.49 Å. The spins form alternating (0 1 −1) layers, 4.5 Å apart.", "This is the lowest state found from nine collinear starts. The list's distances and energies, per Fe, are from rougher runs with fewer k-points, on the structure relaxed from parallel spins. With the full k-points, and relaxed only where that promised a gain, this state lies 7.6 meV per Fe below parallel spins. Relaxing this order promised next to no gain, so its structure is the one to which the parallel start relaxed. The list leaves out further states, from −2.8 up.", "The electrons with a U may settle in several states, and this is the lowest that a search found in this cell."]}}